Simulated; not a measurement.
{"formula": "Er3Pd8Sb4", "space_group": "Fm-3m", "property": "electric field gradients and quadrupole couplings", "method": {"name": "r²SCAN", "program": "our DFT code", "known_error": "In our tests on 74 crystals, 83 quadrupole couplings of various elements lay typically 10% from the measured ones, and within 25% four times in five, though small ones can be far off."}, "notes": ["The gradients are for atoms at rest. Vzz is the tensor's principal value of largest size. A coupling is the size of eQVzz/h, for the isotope's tabulated quadrupole moment Q (Stone, IAEA, INDC(NDS)-0833, 2021). A site's number counts its element's sites in the structure's order.", "Spin–orbit coupling is left out, which can move the gradients at and beside Sb. In our tests it moved some heavy elements' by next to nothing, and Bi's in Bi₂Se₃ by over half.", "In our tests on five metals of lanthanides with 4f in the core, each relaxed in both codes, our DFT code's and VASP's gradients at atoms other than the lanthanide and Pt differed by up to a quarter, and small ones and their asymmetries by more.", "Any hyperfine field from the 4f moments of Er is left out.", "The remaining notes are on the crystal's structure and ground state.", "Er is calculated as trivalent, with its 4f electrons held in the core, so their moment and levels are left out. Its PAW file is pslibrary's, regenerated with an added f projector that was set by agreement with VASP.", "The ground state's values with spin–orbit coupling are our DFT code's without it, plus the changes that VASP finds in r²SCAN, since our DFT code can't add it with our PAW files that hold 4f electrons in the core."], "caution": "Some of these results are doubtful; see the notes after them.", "values": {"sites": {"Er": {"Vzz_1e21_V_per_m2": null}, "Pd1": {"Vzz_1e21_V_per_m2": 2.87, "asymmetry": 0.0, "isotope": "105Pd", "quadrupole_coupling_size_MHz": 45.8, "highest_NQR_line_MHz": 13.7}, "Pd2": {"Vzz_1e21_V_per_m2": -2.83, "asymmetry": 0.0, "isotope": "105Pd", "quadrupole_coupling_size_MHz": 45.1, "highest_NQR_line_MHz": 13.5}, "Sb1": {"Vzz_1e21_V_per_m2": 0.0}, "Sb2": {"Vzz_1e21_V_per_m2": 0.0}, "Sb3": {"Vzz_1e21_V_per_m2": -9.85, "asymmetry": 0.8, "Vzz_axis": "along ⟨110⟩", "isotope": "121Sb", "quadrupole_coupling_size_MHz": 129, "highest_NQR_line_MHz": 35.3}}}, "structure": {"cell": {"a": 13.124}, "sites": [["Er", "24e", 0.2262, 0, 0], ["Pd", "32f", 0.1667, 0.1667, 0.1667], ["Pd", "32f", 0.3814, 0.3814, 0.3814], ["Sb", "4a", 0, 0, 0], ["Sb", "4b", 0.5, 0.5, 0.5], ["Sb", "24d", 0, 0.25, 0.25]], "relaxed_in": "r²SCAN", "starting_structure": "a calculated one from the Materials Project"}, "ground_state": {"method": "r²SCAN", "program": "our DFT code", "energy_above_hull_meV_per_atom": 35, "magnetic_order_without_4f_moments": "none"}, "notes_on_the_results": {"notes": ["In 10²¹ V/m², Vzz comes out as −3.55 (asymmetry 0.00) at Er. That isn't given as a value, since the 4f electrons are frozen as a round shell, which leaves out their own gradient.", "By Löwdin's projections, Sb3's p orbital along the axis of Vzz holds 1.26 electrons, and the two across it 1.18 each on average. These counts move charge from anions to cations, so they compare only between sites with like neighbours, and to about 0.03 electron. In our tests an imbalance of under 0.2 electron followed the gradient poorly.", "The gradient at Pd1 and Pd2 is what is left of large parts that cancel. In our repeats of gradients over 0.3 × 10²¹ V/m² that passed our other checks, our DFT code's and VASP's sizes differed by over a quarter at 3 of 36 sites of Pd and 12 of 55 of Pt.", "At Pd1 and Pd2, a coarser mesh of k-points may change the gradient by up to a quarter, or by 0.04 × 10²¹ V/m² where it is small.", "Where the asymmetry is near 1, Vzz's sign and axis say little."]}, "run_times": {"this_property": ["Our DFT code, r²SCAN single point with electric field gradients (30 atoms, 6×6×6 k-mesh): 19 s on 16 vCPUs (AMD EPYC).", "Our DFT code, r²SCAN single point with electric field gradients (30 atoms, 5×5×5 k-mesh): 1.7 min on 4 vCPUs (Intel Xeon).", "Our DFT code, r²SCAN single point (30 atoms, 6×6×6 k-mesh): 52 s on 16 vCPUs (Intel Xeon).", "Together these used 26 vCPU-minutes."]}}